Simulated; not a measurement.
{"formula": "BaY2O2", "space_group": "I4/mmm", "property": "orbital make-up of the electronic states", "method": {"name": "r²SCAN+rVV10, with Löwdin's projections of the states", "program": "our DFT code", "known_error": "In our tests on 61 crystals, our DFT code and VASP agreed within 0.05 eV on a centre and 1 point on a share nine times in ten, but another choice of orbitals often changes a share by 10 to 60% of itself, and typically moves a centre by 0.1 eV, or by 0.3 for an early metal's d and 0.7 for a metal's p."}, "notes": ["Our DFT code projects the states on free atoms' orbitals, made orthogonal by Löwdin's method, and our own script averages over energy, so counts and shares are approximate.", "A shell's centre is the mean energy of the middle 80% of its filled states, over all its element's atoms, and its marks are the means around their 10% and 90% points. Its count includes its share of the bonds, so a formally empty shell has one too.", "What a shell has below the lowest energy that is counted, as in the 2s bands of N, O and F, is left out, so its count can be short.", "Energies are from the Fermi level, and states are counted down to −12 eV, or −17 for Ba 5p. A shell may have gaps between its marks, so its centre is a mean and needn't be a level. Weight in a distant band can pull a mark far out, and the centre too.", "Densities of states are of both spins, and are converged to about 5%, except beside narrow peaks and in dips. Those at the Fermi level are averaged over about 0.1 eV, so beside a steep edge they take in its tail.", "The rest of the states lies in shells that aren't named, such as most elements' outer s, or in no orbital, as between the atoms. Most metals' empty p shells aren't projected on, so their neighbours' counts and shares take in part of that weight.", "The empty d shell of Ba is projected on for the shares, and not for the counts.", "The d shells of Ba and Y are wide enough to take in part of the neighbours' states, so their weight in the filled states and at the Fermi level can be too high.", "These states are calculated without spin–orbit coupling, which would split Ba 5p.", "The remaining notes are on the crystal's structure and ground state.", "Without a U, r²SCAN+rVV10 can turn an insulating oxide or halide with moments into a metal."], "structure": {"cell": {"a": 3.946, "c": 18.364}, "sites": [["Ba", "2a", 0, 0, 0], ["Y", "4e", 0, 0, 0.3068], ["O", "4d", 0, 0.5, 0.25]], "relaxed_in": "r²SCAN+rVV10", "starting_structure": "a calculated one from the Alexandria database"}, "values": {"filled_shells": {"Ba 5p": {"electrons_per_atom": 6.0, "centre_eV": -14.57, "lower_mark_eV": -15.0, "upper_mark_eV": -14.3}, "Y 4d": {"electrons_per_atom": 1.4, "centre_eV": -4.43, "lower_mark_eV": -6.7, "upper_mark_eV": -0.6}, "O 2p": {"electrons_per_atom": 4.9, "centre_eV": -5.8, "lower_mark_eV": -6.7, "upper_mark_eV": -4.7}}, "states_at_the_fermi_level_per_eV_per_atom": null, "mean_states_per_eV_per_atom_in_ranges_from_the_fermi_level": {"−1.5 to 0 eV": 0.45, "−0.3 to 0 eV": 0.13, "0 to 0.3 eV": 0.58, "0 to 1.5 eV": 0.73}, "shares_at_the_fermi_level_percent": {"Ba 5d": 49, "Y 4d": 32, "O 2p": 2, "the rest": 17}, "states_at_the_fermi_level_per_eV_per_atom_of_its_element": null}, "ground_state": {"method": "r²SCAN+rVV10", "program": "our DFT code", "energy_above_hull_meV_per_atom": null, "magnetic_order": "antiferromagnetic"}, "notes_on_the_results": {"notes": ["No value is given for the states at the Fermi level, since the states vary too steeply with energy there for an average to describe them.", "Within 1.5 eV of the Fermi level the density of states, per eV and atom and averaged over about 0.1 eV, is highest (1.30) at −0.75 eV. It stays above half of that from −0.97 to −0.58 eV. Within 1.5 eV of the Fermi level it is lowest (0.13) at −0.20 eV.", "The remaining notes are on the crystal's structure and ground state.", "The spin density's absolute value adds up to 1.28 μB per formula unit, and the moments within atomic spheres, without their signs, to 0.09. Before it's relaxed, this state lies 13.0 meV per atom below the one without spin. Another pattern of the spins is too close in energy to rank, so the pattern is in doubt, and with it the bands near the Fermi level. DFT often gives a metal weak moments that the real one lacks, so this one's may not be real.", "The energy above the hull has no value, since the competing phases weren't searched for spins that no one atom holds, which could lower them too. The crystal's state without spin lies at least 85 meV per atom above the hull, by our list of measured and predicted phases in the same method, and perhaps much more."]}, "run_times": {"this_property": ["Our DFT code, r²SCAN+rVV10 single point with density of states, 2 runs (10 atoms, 243 k-points, 1,156-point k-mesh for the density of states, spin-polarised): 2.9 to 4.8 min each on 4 vCPUs (Intel Xeon).", "Our DFT code, r²SCAN+rVV10 single point with density of states, 2 runs (10 atoms, 243 k-points, 1,156-point k-mesh for the density of states, spin-polarised): 75 s to 5.5 min each on 16 vCPUs (Intel Xeon).", "Together these used 2.3 vCPU-hours.", "Of these, the runs added for the analysis of the shells (methods run: r²SCAN+rVV10) used 1.8 vCPU-hours.", "Of these, the runs added for the analysis of the Fermi level (methods run: r²SCAN+rVV10) used 32 vCPU-minutes.", "A calculation may also rest on runs that weren't added for it."]}}